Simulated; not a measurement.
{"formula": "BaSr2CoO5", "space_group": "I4/mcm", "property": "altermagnetism and spin splitting", "method": {"name": "r²SCAN+U (U = 2.3 eV on Co)", "program": "dft", "known_error": "Its classing of a given order agreed with a second analysis for all 137 antiferromagnets in our tests, so it is as sure as the calculated order and structure."}, "notes": ["The remaining notes are on the crystal's structure and ground state.", "In our tests on oxides, the gap in r²SCAN with a U missed measured ones by 0.5 eV on average, and was about as often too wide as too narrow.", "r²SCAN+U can choose the wrong magnetic order, or give one to a crystal that really has none."], "structure": {"cell": {"a": 6.99, "c": 11.319}, "sites": [["Ba", "4a", 0, 0, 0.25], ["Sr", "8h", 0.1769, 0.6769, 0], ["Co", "4b", 0, 0.5, 0.25], ["O", "4c", 0, 0, 0], ["O", "16l", 0.1397, 0.6397, 0.3506]], "relaxed_in": "r²SCAN+U (U = 2.3 eV on Co)", "starting_structure": "a calculated one from the Alexandria database"}, "values": {"is_altermagnet": false, "largest_spin_moment_within_a_sphere_μB": 2.94}, "ground_state": {"method": "r²SCAN+U", "program": "dft", "energy_above_hull_meV_per_atom": 0, "magnetic_order": "antiferromagnetic"}, "notes_on_the_results": {"notes": ["In the calculated order, spins are parallel out to 4.94 Å, and opposed in all of the Co–Co pairs at 5.66 Å and in none at 6.99 Å. The real crystal's pattern can be another.", "It isn't an altermagnet, since a translation takes one spin's atoms to the other's, which makes the two spins' bands the same at every k-point. None of the orders that were searched is one."]}}